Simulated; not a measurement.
{"formula": "Tl2CdBr3F", "space_group": "Immm", "property": "relaxed structure and formation energy", "method": {"name": "r²SCAN+rVV10", "program": "our DFT code"}, "notes": ["A learned potential took the relaxation's first steps, and DFT finished it. No distortion of lower symmetry was looked for, except any that an order of spins or orbitals brings, so the crystal may be unstable against one.", "The values with spin–orbit coupling rest on a further run, with no atom moved. All the others leave it out. In our tests on six compounds, our DFT code and VASP differed by 0.01 eV per atom on average in the coupling's effect on the formation energy.", "The hull is built from a list of measured and predicted phases of these elements, in the same method. Most of those were relaxed by a learned potential and then loosely by DFT, which in a few left the potential's cell as it was.", "Without spin–orbit coupling, which lowers free atoms of Tl, Pb, Bi and Po, the cohesive energy is too high.", "A label such as Br1 counts that element's sites, in the structure's order.", "The formation energy is relative to hcp Tl, hcp Cd, solid Br₂ and F₂ molecules.", "Our list of phases has no other structure of this formula, so none was compared.", "Without spin–orbit coupling, the gap in r²SCAN+rVV10 of a halide of Tl or Pb is typically about 10% too narrow.", "With spin–orbit coupling a gap in r²SCAN+rVV10 is usually too narrow, so it needn't be nearer the real one than the gap without."], "structure": {"cell": {"a": 4.315, "b": 5.425, "c": 17.179}, "sites": [["Tl", "4i", 0, 0, 0.3524], ["Cd", "2a", 0, 0, 0], ["Br", "2d", 0.5, 0, 0.5], ["Br", "4i", 0, 0, 0.1628], ["F", "2b", 0, 0.5, 0.5]], "relaxed_in": "r²SCAN+rVV10", "before_relaxation": {"source": "a calculated one from the Alexandria database", "space_group": "Immm", "cell": {"a": 4.445, "b": 5.559, "c": 17.518}, "sites": [["Tl", "4i", 0, 0, 0.3527], ["Cd", "2a", 0, 0, 0], ["Br", "2d", 0.5, 0, 0.5], ["Br", "4i", 0, 0, 0.1612], ["F", "2b", 0, 0.5, 0.5]]}}, "values": {"formation_energy_eV_per_atom": -1.272, "energy_above_hull_meV_per_atom": 50, "cohesive_energy_eV_per_atom": 2.9, "band_gap_eV": 2.85, "gap_is_direct": false, "least_direct_gap_eV": 3.09, "density_g_per_cm3": 6.44, "volume_Å3_per_atom": 28.72, "magnetic_order": "none", "formation_energy_with_spin_orbit_eV_per_atom": -1.219, "band_gap_with_spin_orbit_eV": 2.55, "least_direct_gap_with_spin_orbit_eV": 2.8, "dimensions_of_bonding": 3, "is_polar": false, "nearest_neighbours_Å": {"Cd–F": 2.16, "Cd–Br": 2.71, "Tl–Br": 3.26}, "neighbours": {"Tl": "7 Br (1 at 3.26, 2 at 3.33 and 4 at 3.48 Å)", "Cd": "2 F at 2.16 Å (180° apart) and 4 Br (2 at 2.71 and 2 at 2.80 Å) [CdF₂Br₄ octahedron]", "Br1": "2 Cd at 2.71 Å (180° apart) and 4 Tl at 3.33 Å", "Br2": "1 Cd at 2.80 Å and 5 Tl (1 at 3.26 and 4 at 3.48 Å)", "F": "2 Cd at 2.16 Å (180° apart)"}, "shortest_distances_of_other_pairs_Å": {"Tl–F": 3.71}, "lowest_mixture_of_other_formulas": [{"formula": "Tl4CdBr6", "space_group": "P4/mnc", "share_of_atoms": 0.786, "formation_energy_eV_per_atom": -0.993, "structure_is_by_analogy": true}, {"formula": "CdF2", "space_group": "Fm-3m", "share_of_atoms": 0.214, "formation_energy_eV_per_atom": -2.529, "structure_is_from": "the Materials Project"}], "energy_above_that_mixture_meV_per_atom": 50}, "notes_on_the_results": {"notes": ["Through its 7 Br, Tl shares faces with 2 Tl, edges with 7 Tl and 4 Cd, and corners with 6 Tl and 1 Cd. Through its 4 Br and 2 F, Cd shares edges with 8 Tl, and corners with 2 Tl and 4 Cd (Cd–F/Br–Cd 180°).", "No moments survive from a start with parallel spins.", "The band gap is indirect, from the zone-boundary point k = (0, 0.5, 0.5) to the zone-boundary point k = (0.5, 0, 0.5). The least direct gap lies at a point near k = (0.5, 0, 0). Here k is in the reciprocal axes of the conventional cell."], "on_the_method": {"known_error": "On compounds with a large volume per atom in our tests, it missed measured formation enthalpies by 0.06 eV per atom and volumes by 1.7% on average. Its competing phases and elements may have used any of our builds. Put on one zero, their energies agreed within 0.13 meV per atom in nine of ten, but about one magnetic run in fifty ended in another state."}}, "run_times": {"relaxation_and_ground_state": ["The learned potential PET-MAD, first guess at the structure, which DFT may not use (7 atoms): 11 s on 4 vCPUs (Intel Xeon).", "Our DFT code, r²SCAN+rVV10 single point, 2 runs (7 atoms): 8 s (36 k-points) and 13 s (64 k-points, spin-polarised) on 4 vCPUs (Intel Xeon).", "Our DFT code, r²SCAN+rVV10 relaxation (7 atoms, 64 k-points, 6 steps): 20 s on 4 vCPUs (Intel Xeon).", "Our DFT code, r²SCAN+rVV10 relaxation (7 atoms, 240 k-points, 3 steps): 11 s on 16 vCPUs (Intel Xeon).", "Our DFT code, r²SCAN+rVV10 single point with band energies, 2 runs (7 atoms, 64 k-points): 11 s (bands at 17 k-points) and 17 s (bands at 60 k-points) on 4 vCPUs (Intel Xeon).", "Our DFT code, r²SCAN+rVV10+SOC single point with band energies, 2 runs (7 atoms, 36 k-points): 6 s (bands at 9 k-points) and 9 s (with a search for the band edges over many further k-points) on 16 vCPUs (Intel Xeon).", "Together these used 12 vCPU-minutes."]}}